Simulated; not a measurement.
{"film": "amorphous In–Zn oxide (In:Zn = 1:1)", "defect": "one N in place of an O", "series": "N atoms in place of O in amorphous In–Zn oxide (In:Zn = 1:1), from site to site", "method": "Plane-wave PAW DFT in our DFT code, at the one k-point (¼, ¼, ¼) and at the film's own fixed lattice. r²SCAN found the structures, with the middle of a smooth cutoff at 330 eV in the searches and then at 540 eV. HSE06, DD-PBE0 and HISS are single points at those structures, at 510 eV. DD-PBE0 has 1/ε∞ = 0.248 of exact exchange, by the film's calculated ε∞, and HISS is a double range-separated hybrid. An even number of electrons was relaxed without spin, and then tested for a lower magnetic state in r²SCAN, but not in the hybrids. \"HSE06, relaxed\" is no single point, but has each structure converged again in HSE06. At each charge DFT relaxed starting structures about the site. Where a first round of those gave a form of the wanted sort, with an even number of electrons, a learned potential proposed more. The lowest form of that sort was taken, which needn't be the lowest in the cell. Where hops were searched, it then settled, step by step, into any lower minimum that it reaches with its charge kept, either over less than 0.2 eV or, if that minimum is no hop away, by a way no higher than its lowest hop. The film wasn't annealed about it. At −1 it's the ion N³⁻ at the chosen O's site, or within 2.5 Å of it. At 0 that N has one hole, and at +1 it's bonded to a neighbouring O, wherever the two then lie. A lone N with two holes, or one that is bonded to several O, wasn't searched. A single hole counts as trapped if two atoms have at least 0.45 of its spin in r²SCAN, by Hirshfeld's moments. r²SCAN tends to spread a hole, and to distort the film too little about it. It may find none where a hybrid would, and the hybrids' single points may bind one too weakly. That, or a missed form, would make the correlation energy U too low. A formation energy has the Fermi level at the same method's conduction edge, counts N from ½N₂ and O from ½O₂ at rest, and has Kumagai and Oba's correction for a charge's images. A level (q/q′) is the Fermi level at which those charges' lowest forms tie. Unless they say otherwise, levels are counted from the same method's conduction edge in the perfect cell, with its atoms at rest, so a positive one is in the band. The valence edge is that cell's highest filled level, and a level under it means that the holes would rather be in the band. Two charges' forms may lie at different places, and what is calculated from both then includes the energy of that move. The edges are from a 2×2×2 mesh through Γ. Electrons that spread over more than a quarter of the atoms are the band's, and give no value. Atoms' charges and spins, lengths and harmonic wavenumbers are r²SCAN's, the last with all but the defect's own atoms held. A free energy adds the ideal gases, those atoms' modes and an O₂'s spin states, less the chosen O's three modes for each O of the film that those atoms include or replace, and no other change in the film's vibrations or edges. To see whether the glass itself had relaxed, each of r²SCAN's forms was undone and relaxed, which can miss a gain. A form one hop away wasn't, and may include one. It's the end of a hop that was recorded, and others may end lower. In, Ga and Zn count as bonded to O, F or N within 2.65, 2.35 and 2.5 Å, and to Cl within 0.35 more. Two anions are bonded within 2.1 Å, or 2.3 with Cl. A metal's count of O leaves out an added O₂. Its bond to O is broken or made if it passes that length by 0.15 Å on both sides. Coordinates are in Å from the middle of the defect's anions, or from the O that has most of a lone hole, as are a form's distances to the chosen site and to other forms. The film's change leaves out any atom that is added or taken out, with its bonds.", "film's_making": "The film is modelled by 7 cubic, periodic and stoichiometric cells of 162 atoms, with no surface and no hydrogen of their own. A learned potential cooled each from a melt, at 10 K/ps from 1,900 to 700 K, at no pressure. 5 more of this film's cells were dropped for beginning to crystallise. r²SCAN relaxed the cells to zero pressure, though a cube keeps a shear stress of about 1 GPa, and aged them: it put a vacancy (neutral, and +2) or a proton at each O, or a hydride beside each metal atom, relaxed, undid that and relaxed again, and kept any form that was over 0.04 eV lower with no O–O or metal–metal bond. A wider search can still find lower ones. A sputtered or ALD film isn't made so, and its structure may differ.", "known_errors": "At 30 sites of ten such defects in three compositions, r²SCAN's search was repeated with up to twice the starts and other random shakes. Of their 55 forms, 51 kept their energy within 0.05 eV. The other four differed by 0.3 to 0.5 eV (20 to 35% of r²SCAN's mean gap), two each way, so a search can miss a lower form. In cells four times as large, relaxed again in r²SCAN at the lower cutoff and with no new search, 55 formation energies moved by 0.13 eV, and 39 levels by 0.12 (root mean squares; both about 9% of that gap). Those of charged added O, of two holes and of two trapped electrons moved by up to 0.5. At the same structures, 16 r²SCAN levels differed in VASP by 0.04 eV, and 47 formation energies by 0.08 (root mean squares; 3 and 6% of that gap). From each method's conduction edge, 27 two-electron levels of added O, and of N, F or Cl in an O's place, lay on average 0.60 eV higher in r²SCAN than in the RPA with G₀W₀'s edge, and 0.42 higher in HSE06 (20 and 14% of G₀W₀'s gap). DD-PBE0's and HISS's differed from the RPA's by 2 and 4% of it (root mean squares).", "lab_check": "No energy or level of this defect in an amorphous film was compared with a measurement, so those and their trends with composition are unchecked. In crystals, the enthalpies of making Zn₃N₂, GaN and InN from their metals' oxides and N₂, with O₂ given off, were compared with measured ones, at 298 K and with r²SCAN's harmonic modes. HSE06's were 8% too low (0.39 eV for each N; a root mean square), which misses our bar of 0.2 eV, DD-PBE0's 8%, r²SCAN's 6% and HISS's 3%. HSE06's changes between metals were off by 22% of the measured changes, within our bar of 50%. In crystalline ZnO, the (0/−1) level's depth under the conduction edge was compared with a measured optical threshold. HSE06's was 45% too shallow (0.95 eV), which misses our bar of 0.3 eV, r²SCAN's 72%, DD-PBE0's 30% and HISS's 27%, though a threshold can overstate a level's depth. There HSE06 puts most of the neutral form's hole on N, as is observed. The level's change between oxides is unchecked. HSE06's gap of amorphous InGaZnO₄ is 21% under measured ones, and DD-PBE0's and HISS's are 8 to 9% over.", "cell": {"atoms": "In36 Zn36 O90", "side_Å": 12.82, "film's_density_g/cm³": 6.32}, "site": "cell 1, site 97 (In2Zn), an O that was chosen at random, apart from its cell's others", "that_O_in_the_perfect_film": {"its_metals_(and_how_many_O_each_has)": "Zn at 1.95 Å (4 O), In at 2.05 Å (5 O), In at 2.11 Å (6 O)", "Bader_charge_e": -1.28, "electron's_potential_energy_over_the_mean_at_O_eV": 0.05, "atoms_within_3.5_Å_of_it_xyz": "O 0.00 0.00 0.00; Zn -1.51 1.07 0.60; In 0.17 -1.94 0.64; In 1.38 1.59 -0.16; O -1.99 -2.04 -0.08; O -0.67 2.82 0.10; O 0.97 1.82 -2.24; O 1.58 1.73 2.01; In -0.19 0.21 -3.12; O -1.87 1.17 -2.23; O 3.12 0.29 0.16; In -2.89 -0.63 -1.51; O -3.33 0.38 0.38; O 0.36 -3.29 -1.02; Zn -0.89 2.86 -1.75"}, "cell's_gap_eV": {"r²SCAN": 1.0, "HSE06": 2.09, "DD-PBE0": 2.76, "HISS": 2.97, "HSE06, relaxed": 2.17}, "calculated_static_permittivity_in_the_correction": 14.6, "charges": [{"charge": "+1", "starting_structures": "33, of which 1 shared their charge with a band, or had no bond to hold it", "it_is": "N bonded to an O", "bonds": ["O–N at 1.492 Å"], "its_anions": [{"atom": "O", "its_metals_(and_how_many_O_each_has)": "In at 2.20 Å (6 O), In at 2.20 Å (6 O)", "Bader_charge_e": -0.88}, {"atom": "N", "its_metals_(and_how_many_O_each_has)": "Zn at 1.97 Å (3 O), In at 2.10 Å (3 O), In at 2.25 Å (5 O)", "Bader_charge_e": -0.85}], "from_the_chosen_site_Å": 0.9, "film's_change": {"furthest_move": "O by 2.11 Å", "move_over_0.5_Å": "2 O and 1 Zn", "bonds_broken": "2 In–O and 2 Zn–O", "bonds_made": "2 In–O and 1 Zn–O"}, "atoms_within_3.5_Å_xyz": "O -0.32 -0.26 -0.62; N 0.32 0.26 0.62; Zn -1.04 1.45 1.41; In 0.94 -1.61 1.36; In 0.26 0.66 -2.54; In 1.75 1.98 0.41; In -2.44 0.08 -1.11; O -2.81 0.72 0.90; O 0.90 -2.96 -0.30; O -1.52 1.87 -1.97; O 1.40 2.30 -1.66; O -0.34 3.20 0.68; O 1.99 -0.43 -2.70; O -1.59 -0.63 -2.99", "its_own_atoms'_wavenumbers_cm⁻¹": [820, 647, 496, 376, 361, 273], "highest_filled_Kohn–Sham_level,_where_it's_over_the_valence_edge_and_lies_at_the_defect,_from_the_conduction_edge_eV": {"HSE06": -1.88, "DD-PBE0": -2.56, "HISS": -2.73, "HSE06, relaxed": -1.83}, "formation_energy_eV": {"r²SCAN": 4.5, "HSE06": 4.53, "DD-PBE0": 4.84, "HISS": 5.01, "HSE06, relaxed": 4.59}, "of_which_the_images'_correction_in_r²SCAN_eV": 0.07, "to_add_for_a_free_energy_eV": {"against": "1 bar of N₂ and 0.2 bar of O₂", "100 °C": -0.04}}, {"charge": "0", "starting_structures": "7, of which 2 shared their charge with a band, or had no bond to hold it", "its_anions": [{"atom": "N", "its_metals_(and_how_many_O_each_has)": "Zn at 1.92 Å (3 O), In at 2.08 Å (4 O), In at 2.14 Å (5 O)", "Bader_charge_e": -1.12, "spin": 0.78}], "atoms_with_at_least_0.1_of_the_hole's_spin": [{"atom": "N", "its_metals_(and_how_many_O_each_has)": "Zn at 1.92 Å (3 O), In at 2.08 Å (4 O), In at 2.14 Å (5 O)", "Bader_charge_e": -1.12, "spin": 0.78, "is_the_defect's_own_atom": true}], "from_the_chosen_site_Å": 0.28, "film's_change": {"furthest_move": "In by 0.11 Å"}, "atoms_within_3.5_Å_xyz": "N 0.00 0.00 0.00; Zn -1.56 1.04 0.41; In 0.17 -2.03 0.41; In 1.37 1.57 -0.48; O 1.54 1.70 1.72; O -2.03 -2.04 -0.39; O -0.77 2.83 -0.17; O 3.10 0.26 -0.13; O 0.90 1.79 -2.55; O -1.89 1.11 -2.50; Zn -0.07 1.51 2.99; O -3.39 0.38 0.09; O -1.88 1.95 2.18; O -0.37 -2.56 2.34", "formation_energy_eV": {"r²SCAN": 4.54, "HSE06": 4.59, "DD-PBE0": 4.59, "HISS": 4.63, "HSE06, relaxed": 4.52}}, {"charge": "−1", "starting_structures": "25", "it_is": "a nitride ion", "its_anions": [{"atom": "N", "its_metals_(and_how_many_O_each_has)": "Zn at 1.98 Å (3 O), In at 2.08 Å (4 O), In at 2.14 Å (5 O), In at 2.36 Å (5 O)", "Bader_charge_e": -1.51}], "from_the_chosen_site_Å": 0.51, "film's_change": {"furthest_move": "Zn by 0.46 Å", "bonds_broken": "1 In–O and 1 Zn–O", "bonds_made": "1 In–O"}, "atoms_within_3.5_Å_xyz": "N 0.00 0.00 0.00; Zn -1.34 1.07 0.99; In 0.20 -1.84 0.93; In 1.47 1.54 0.26; In -0.04 0.16 -2.36; O 1.10 1.93 -1.83; O -1.85 1.27 -1.86; O -1.98 -2.11 0.37; In -2.77 -0.60 -1.03; O -0.61 2.91 0.54; Zn -0.81 2.90 -1.31; O 3.23 0.25 0.66; O -3.23 0.39 0.86; O 1.61 -0.96 -2.84; O 1.66 1.68 2.45; O 0.45 -3.35 -0.61", "its_own_atoms'_wavenumbers_cm⁻¹": [662, 479, 410], "highest_filled_Kohn–Sham_level,_where_it's_over_the_valence_edge_and_lies_at_the_defect,_from_the_conduction_edge_eV": {"HSE06": -1.6, "DD-PBE0": -2.27, "HISS": -2.38, "HSE06, relaxed": -1.66}, "formation_energy_eV": {"r²SCAN": 4.25, "HSE06": 4.06, "DD-PBE0": 3.77, "HISS": 3.94, "HSE06, relaxed": 4.03}, "of_which_the_images'_correction_in_r²SCAN_eV": 0.09, "to_add_for_a_free_energy_eV": {"against": "1 bar of N₂ and 0.2 bar of O₂"}}], "between_the_charges'_forms_in_r²SCAN_Å": {"+1 and 0": 1.2, "+1 and −1": 0.6, "0 and −1": 0.8}, "levels_from_the_conduction_edge_eV": {"(+1/−1)": {"r²SCAN": -0.13, "HSE06": -0.23, "DD-PBE0": -0.53, "HISS": -0.54, "HSE06, relaxed": -0.28}, "(+1/0)": {"r²SCAN": 0.04, "HSE06": 0.06, "DD-PBE0": -0.25, "HISS": -0.38, "HSE06, relaxed": -0.07}, "(0/−1)": {"r²SCAN": -0.29, "HSE06": -0.53, "DD-PBE0": -0.82, "HISS": -0.7, "HSE06, relaxed": -0.5}}, "those_levels_over_the_valence_edge_eV": {"(+1/−1)": {"r²SCAN": 0.88, "HSE06": 1.86, "DD-PBE0": 2.23, "HISS": 2.43, "HSE06, relaxed": 1.89}, "(+1/0)": {"r²SCAN": 1.04, "HSE06": 2.15, "DD-PBE0": 2.51, "HISS": 2.6, "HSE06, relaxed": 2.1}, "(0/−1)": {"r²SCAN": 0.71, "HSE06": 1.57, "DD-PBE0": 1.94, "HISS": 2.27, "HSE06, relaxed": 1.67}}, "correlation_energy_U,_the_second_electron's_level_less_the_first's_eV": {"r²SCAN": -0.33, "HSE06": -0.58, "DD-PBE0": -0.57, "HISS": -0.32, "HSE06, relaxed": -0.43}, "stablest_of_these_charges_at_the_conduction_edge,_before_any_hop": {"r²SCAN": "−1", "HSE06": "−1", "DD-PBE0": "−1", "HISS": "−1", "HSE06, relaxed": "−1"}, "those_methods_agree_on_it": true, "formation_energy_of_this_site's_bare_vacancy,_before_any_settling_elsewhere,_by_charge_eV": {"+2": {"r²SCAN": 2.94, "HSE06": 3.0, "DD-PBE0": 3.62, "HISS": 4.0, "HSE06, relaxed": 3.1}, "0": {"r²SCAN": 3.44, "HSE06": 3.06, "DD-PBE0": 3.08, "HISS": 3.42, "HSE06, relaxed": 3.07}}, "energy_of_filling_it_from_½N₂,_with_electrons_at_the_conduction_edge_eV": {"from charge 0 to −1": {"r²SCAN": 0.81, "HSE06": 1.0, "DD-PBE0": 0.7, "HISS": 0.52, "HSE06, relaxed": 0.96}, "from charge +2 to −1": {"r²SCAN": 1.31, "HSE06": 1.06, "DD-PBE0": 0.16, "HISS": -0.06, "HSE06, relaxed": 0.93}}, "note_on_the_runs": "A run of rough relaxations has up to four, with the time of all and the steps of the longest.", "run_times": ["rough r²SCAN relaxations of a search, in our DFT code, 32 runs (162 atoms): 70 to 1,526 s each on 4 vCPUs (AMD EPYC, Intel Xeon).", "relaxations with a learned potential, and not DFT, 2 runs (162 atoms): 5 to 7 s each on one shared H100.", "r²SCAN relaxation and single point, in our DFT code, 3 runs (162 atoms): 208 to 429 s each on 8 vCPUs (AMD EPYC, Intel Xeon).", "single points in HSE06, DD-PBE0, HISS, with the search for lower states, in our DFT code, 3 runs (162 atoms): 43 to 94 s each on one H100.", "HSE06 relaxation and single point, in our DFT code, 3 runs (162 atoms): 21 to 47 s each on one H100.", "r²SCAN force constants by finite differences, in our DFT code, 3 runs (162 atoms): 220 to 592 s each on 8 vCPUs (AMD EPYC, Intel Xeon).", "the molecule N₂ in each method, with its modes, in our DFT code (2 atoms): 198 s on 8 vCPUs (Intel Xeon).", "the molecule O₂ in each method, in our DFT code (2 atoms): 44 s on one H200.", "rough r²SCAN relaxations of a search, in our DFT code (162 atoms): 13 s on one H200.", "r²SCAN relaxation and single point, in our DFT code (162 atoms): 11 s on one H200.", "single points in HSE06, DD-PBE0, HISS, with the search for lower states, in our DFT code (162 atoms): 38 s on one H200.", "HSE06 relaxation and single point, in our DFT code (162 atoms): 19 s on one H200.", "single points in r²SCAN, HSE06, DD-PBE0, HISS, with the search for lower states, in our DFT code (162 atoms): 113 s on one H200.", "single points in HSE06, with the search for lower states, in our DFT code (162 atoms): 45 s on one H200."]}